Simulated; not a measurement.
{"formula": "PrCoGa", "space_group": "Pnma", "property": "magnetic ground state among collinear orders", "method": {"name": "r²SCAN", "program": "our DFT code", "known_error": "On metals of V to Ni other than oxides and halides in our tests, it told rightly whether a magnet has a net moment or is an antiferromagnet in 82 of 96, made strong magnets' net moments 14% too large on average, and gave moments to 13 of 22 that have no magnetic order. Its competing phases and elements may have used one too. Put on one zero, their energies agreed within 0.13 meV per atom in nine of ten, but about one magnetic run in fifty ended in another state."}, "notes": ["The moments are spins alone, and a site's is that within a sphere whose radius is about 0.4 of its atom's shortest bond.", "Pr is calculated as trivalent, with its 4f electrons held in the core, so their moment and levels are left out. Its PAW file is pslibrary's, regenerated with an added f projector that was set by agreement with VASP.", "r²SCAN puts the magnetic metals Cr, Fe and Co too low in energy beside many of their compounds, so one that has been made can seem unstable, most of all where that element is among its competing phases.", "r²SCAN can give a metal moments that are too large, or that the real one lacks, and can choose the wrong order."], "caution": "Some of these results are doubtful; see the notes after them.", "structure": {"cell": {"a": 7.616, "b": 4.611, "c": 6.777}, "sites": [["Pr", "4c", 0.0345, 0.25, 0.1832], ["Co", "4c", 0.3604, 0.25, 0.9298], ["Ga", "4c", 0.1862, 0.25, 0.6151]], "relaxed_in": "r²SCAN", "starting_structure": "a calculated one from the Materials Project"}, "values": {"magnetic_order_without_4f_moments": "antiferromagnetic", "kind_of_order_is_decided_in_this_method": true, "net_moment_without_4f_moments_μB_per_formula_unit": 0.0, "site_moments_without_4f_moments_μB": {"Pr": [0.06, -0.06], "Co": [1.59, -1.59]}, "list_of_orders": [{"order": "the ground state's order (spins opposed in half of the Co–Co pairs at 3.32 Å, half at 4.43 Å, all at 4.51 Å and none at 5.83 Å)", "energy_meV_per_magnetic_atom": -46}, {"order": "spins opposed in half of the Co–Co pairs at 3.32 Å, half at 4.43 Å, all at 4.51 Å and all at 5.83 Å", "energy_meV_per_magnetic_atom": -44}, {"order": "spins opposed in none of the Co–Co pairs at 3.32 Å, all at 4.43 Å, all at 4.51 Å and all at 5.83 Å", "energy_meV_per_magnetic_atom": -37}, {"order": "spins opposed in half of the Co–Co pairs at 3.32 Å, half at 4.43 Å, half at 4.51 Å and half at 5.83 Å", "energy_meV_per_magnetic_atom": -33}, {"order": "spins opposed in all of the Co–Co pairs at 3.32 Å, none at 4.43 Å, all at 4.51 Å and all at 5.83 Å", "energy_meV_per_magnetic_atom": -13.4}, {"order": "parallel spins", "energy_meV_per_magnetic_atom": 0}]}, "ground_state": {"method": "r²SCAN", "program": "our DFT code", "energy_above_hull_meV_per_atom": 90}, "notes_on_the_results": {"notes": ["By their coarse meshes of k-points, the list's energies can be several meV off.", "The crystal's relaxation moved far from the starting structure.", "Another structure of this formula, one from OQMD in space group P4/nmm, lies 41 meV per atom below the crystal.", "Spins are opposed in half of the Co–Co pairs at 3.28 Å and in half at 4.43 Å. The spins form (011) layers 1.4 to 2.4 Å apart, two up and two down.", "This is the lowest state found from 19 collinear starts. The list's distances and energies, per Co, are from rougher runs with fewer k-points, on the structure relaxed from parallel spins. With the two compared states relaxed and with the full k-points, this state lies 51 meV per Co below parallel spins. The list leaves out further states, from −31 up.", "By our own fit to the orders' energies, the couplings compete. So a non-collinear order, which this search leaves out, may be lower.", "In its magnetic order, a distortion strains the crystal by up to 0.3% and shifts atoms by up to 0.03 Å, which is averaged out in the structure that is given."]}}